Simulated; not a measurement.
{"formula": "WMoS4", "space_group": "Amm2", "property": "point defect", "of": {"defect": "Nb on W's site"}, "method": {"name": "r²SCAN+rVV10 supercell at one k-point, searched from several starting structures in PBEsol, corrected for its size, and set against HSE06's band edges", "program": "VASP 6.6.1, with our DFT code for the band edges and the permittivity, and pydefect 0.10.1 for the correction", "known_error": "Twenty-four acceptors' levels were 0.26 eV from measured ones on average, and mostly too deep; formation energies were 0.5 eV off for Schottky and Frenkel pairs, nearly all in halides, and a like calculation of neutral oxygen vacancies was 0.8 eV off."}, "notes": ["Charges from +1 to −1 were calculated, in a supercell of 54 atoms whose images lie 9.5 Å apart. There, at one mean-value k-point, away from Γ, VASP relaxed eight defect structures with PBEsol, and then, with r²SCAN+rVV10, the best at each charge that the defect held. A relaxation stops, often at its first step in the second functional, once it is predicted to gain under 4 meV more in the first or 8 meV in the second, and that gain is counted. One that runs out of steps may have up to 50 meV left. The size correction (after Kumagai and Oba) uses a static permittivity of 5.3 to 14.0 by axis.", "Where Nb has a partly filled d or f shell, its levels are less sure, since r²SCAN misplaces such a shell.", "Only the nearest neighbours are listed, so longer bonds may be left out.", "The remaining notes are on the crystal's structure and ground state.", "The gap in r²SCAN+rVV10 is typically 20 to 30% too narrow, by our tests."], "caution": "Some of these results are doubtful; see the notes after them.", "values": {"host_band_gap_eV": 1.53, "stable_charges": [0, -1], "transition_levels": [{"charges": "0/-1", "above_valence_band_eV": 0.1, "below_conduction_band_eV": 1.43, "kind": "shallow acceptor"}], "formation_energy_with_fermi_level_at_valence_band_top_eV": {"0": 0.21, "-1": 0.31}, "formation_energy_with_fermi_level_in_mid_gap_eV": -0.45, "growth_for_these_energies": {"favours_the_defect": "most", "chemical_potentials_from_elements_at_0_K_eV": {"Nb": -3.24, "W": -2.31}, "in_equilibrium_with": ["solid MoS₂ from the Materials Project", "solid NbS₂ from the Materials Project"]}}, "structure": {"cell": {"a": 3.179, "b": 12.642, "c": 5.488}, "sites": [["W", "2a", 0, 0, 0], ["Mo", "2b", 0.5, 0, 0.4978], ["S", "4d", 0, 0.1233, 0.3319], ["S", "4e", 0.5, 0.1231, 0.8329]], "relaxed_in": "r²SCAN+rVV10", "starting_structure": "a calculated one from the Open Quantum Materials Database"}, "ground_state": {"method": "r²SCAN+rVV10", "program": "our DFT code", "energy_above_hull_meV_per_atom": 3, "magnetic_order": "none"}, "notes_on_the_results": {"notes": ["Aligned by the mean electrostatic potential, HSE06's valence-band top lies 0.26 eV below r²SCAN+rVV10's, and its conduction-band bottom 0.14 eV above r²SCAN+rVV10's, whose gap is 1.13 eV with the supercell's settings. These values leave out spin–orbit coupling, which narrows the ground state's gap by 0.04 eV. Unless it is said below, a deep level stays put while those edges move, so its depth changes by that edge's shift.", "The level (0/−1) is shallow: no deeper state of its hole was found by a search that began in PBEsol, and a hydrogen-like model with a calculated band mass of 0.76 free-electron masses binds it by roughly 0.1 eV.", "At a charge of −1, it has 6 S at 2.45 Å, where W had 6 S at 2.40 Å.", "These energies put the crystal 3 meV per atom above its competing phases of other formulas, which is within the functional's error, so it is taken as level with them, which narrows the chemical potentials' range or fixes them.", "With the Fermi level at the valence-band top, the formation energy is 1.02 eV at a charge of +1. By these runs that charge is never stable, and in a larger cell the defect may not keep it.", "With the Fermi level less than 1.22 eV below the conduction-band bottom its energy is below zero, so it would form until it had pushed the Fermi level back.", "The remaining notes are on the crystal's structure and ground state.", "The crystal's relaxation moved far from the starting structure."]}, "run_times": {"this_property": ["Our DFT code, r²SCAN single point, 2 runs (6 atoms): 4 s (105 k-points) and 7 s (324 k-points) on 4 vCPUs (AMD EPYC).", "Our DFT code, r²SCAN single point with band energies, 4 runs (6 atoms): from 5 s (105 k-points, bands at 39 k-points) to 9 s (243 k-points, bands at 4 k-points) on 4 vCPUs (AMD EPYC), summing to 31 s.", "Our DFT code, HSE06 single point with band energies (6 atoms, 150 k-points, bands at 4 k-points): 50 s on 16 vCPUs (AMD EPYC).", "Our DFT code, r²SCAN DFPT Γ-point phonons, permittivity and Born charges with their ground state (6 atoms, 168 k-points, further k-points of its own for the field's response): 18 s on 16 vCPUs (AMD EPYC).", "pydefect, finite-size charge corrections, 8 runs: 2 to 3 s each on 4 vCPUs, summing to 17 s.", "Its runs, timed or not, include those on the perfect crystal, and any on an element, but not those behind its hull of competing phases."]}}